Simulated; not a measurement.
{"material": "amorphous SiO₂/largely crystalline HfO₂ with an oxide layer of 50% Ge and 50% Nb", "family": "dipole layers between amorphous silica and largely crystalline hafnia", "design": {"dopant": "Nb", "codopant": "Ge", "share": 50}, "added_cations_1e14_per_cm2": {"Ge": 3.63, "Nb": 3.63}, "method": "Learned potentials made this structure. NEP89 quenched the two films, and PET-MAD relaxed them, and then, with every mass set to 25 u, melted the middle of the stack at 5000 K, held it at 3200 K for 4.5 ps, cooled it to 1400 K in 9 ps and then to 100 K, and relaxed it. r²SCAN at 500 eV (PAW, Γ point, dipole correction) then relaxed it for up to 12 steps, towards 0.12 eV/Å. Atoms tagged 0 stayed where the potentials put them, and those tagged 2 moved as one body. The undoped stacks' and crystalline oxides' values were calculated beforehand in the DFT code, with the same PAW files. A threshold shift is the vacuum step of a blank, which is the same stack with a layer of HfO₂, less this stack's.", "check_against_measurements": "This method missed its check: for six elements, differences between mean shifts were 0.32 V off, where 0.25 was allowed and predicting no change gives 0.44. That supports a large change's direction, and not its size. The other quantities are unchecked. No measured shift was compared for Ge. No measured shift was compared for Nb.", "limits": "There is no silicon channel, gate metal or fixed charge, and the layer was put at the interface by hand. The potentials have no explicit long-range electrostatics. PET-MAD's energies favour large dipoles more than r²SCAN's do, so it probably exaggerates differences between layers. The slab's free faces can set its gap. The melt's height is fixed by an assumed volume for each oxide, which the added thickness mostly repeats.", "note": "This is one small glass. Its step scatters from glass to glass by 0.6 to 1.2 V, depending on the layer, so only the mean of many is a prediction. A state's shares are as the DFT code divides it among the atoms, and another division would give other shares.", "zero_of_the_shifts": "The blank only adds HfO₂ to HfO₂, which should shift nothing, yet its vacuum step lies 0.26 ± 0.05 V from that of the stack with no layer, for an unknown cause. So the zero of these shifts is unsure by about that much, and those from the blank were mostly more negative than the measured ones. This layer's mean shift is negative from the blank and positive from the stack with no layer, so the calculation doesn't show which way it moves a threshold.", "threshold_shift_of_all_cells_V": {"mean": -0.135, "standard_error": 0.064, "cells": 125, "mean_from_the_stack_with_no_layer": 0.124}, "r2SCAN": {"vacuum_step_hafnia_less_silica_eV": -1.228, "slab_gap_eV": 2.993, "highest_filled_state_shares": {"Si": 0.0, "O": 0.95, "Hf": 0.05, "Nb": 0.0, "Ge": 0.0}, "lowest_empty_state_shares": {"Si": 0.0, "O": 0.32, "Hf": 0.04, "Nb": 0.62, "Ge": 0.02}, "threshold_shift_V": 0.068, "largest_force_left_eV_per_angstrom": 0.064, "dopants": {"Ge": {"effective_coordination_number": 4.4, "oxygen_bond_angstrom": 1.787, "share_of_its_oxygens_on_Si": 0.25, "share_of_its_oxygens_on_Hf": 0.62}, "Nb": {"effective_coordination_number": 4.66, "oxygen_bond_angstrom": 1.914, "share_of_its_oxygens_on_Si": 0.28, "share_of_its_oxygens_on_Hf": 0.5}}, "Si_O_Si_bridges": 43, "oxygens_on_one_Si": 11, "O_O_bonds": 0}, "structure_from_the_learned_potentials": {"cell_angstrom": [10.5, 10.5, 30.0], "elements": "Si Si O O Si O Si O Si Si O O O O O O Si O O Si O O Si O O O O O Si O O O O Si O O Si Si O O Si O Si Si O O Si Si O O O O O O Si O O O O O O O Si O O Si O Si Si O O Si O O O O O O Hf O Hf O O O Hf O O O O O O O Hf O O Hf O O O Hf O Hf Hf Hf Hf O Hf O Hf Hf O Hf O O O O O Hf O O Hf Hf O O Hf Hf O O O O O O O O O Hf Hf O O O Hf O Hf Hf O Nb O O Ge O Ge O O O Ge O Ge Nb O O O O O Nb Nb O O O O O", "tags": "01010000111000011101111001001111111001100001110001010110001110011110111022211112211121111122122211112122122121122121211221212111121112221121111211111111111111111111111111", "positions_angstrom": [[4.026, 0.804, 6.259], [8.144, 3.153, 12.181], [7.85, 9.579, 5.413], [7.634, 6.284, 10.235], [6.425, 9.243, 6.171], [7.815, 1.216, 8.627], [9.622, 6.257, 6.088], [5.628, 2.714, 8.907], [4.766, 7.713, 11.077], [2.555, 2.54, 10.745], [1.137, 5.663, 11.743], [0.784, 2.546, 5.568], [5.471, 4.987, 5.62], [0.204, 5.222, 5.388], [9.85, 6.064, 7.707], [5.498, 7.733, 9.614], [6.878, 2.043, 9.681], [2.098, 9.89, 9.65], [6.724, 6.075, 7.68], [6.369, 6.387, 9.215], [10.339, 4.442, 9.828], [3.557, 3.734, 10.341], [0.32, 4.309, 11.379], [9.876, 7.841, 5.742], [8.093, 5.905, 5.579], [4.547, 9.196, 11.802], [2.8, 4.302, 5.508], [1.184, 4.244, 7.581], [7.167, 6.066, 11.787], [8.842, 9.582, 12.741], [1.605, 6.254, 9.185], [2.039, 1.994, 9.331], [3.45, 7.619, 16.405], [4.656, 3.975, 9.193], [5.452, 5.205, 9.802], [3.598, 0.368, 7.793], [8.024, 10.09, 8.537], [1.709, 6.778, 10.714], [5.741, 6.837, 12.04], [4.524, 2.376, 6.103], [1.084, 0.961, 5.872], [5.212, 10.276, 5.787], [9.383, 9.387, 5.983], [8.96, 0.012, 11.44], [9.533, 3.999, 12.265], [3.329, 1.362, 11.52], [1.238, 4.073, 5.969], [2.177, 0.593, 8.582], [4.113, 4.438, 7.76], [2.744, 4.489, 17.269], [6.049, 7.687, 5.772], [3.262, 7.124, 10.992], [2.629, 0.649, 5.391], [8.239, 9.771, 10.132], [2.711, 8.95, 17.018], [6.734, 9.429, 7.773], [9.28, 9.691, 7.588], [1.032, 0.646, 7.459], [7.645, 3.152, 10.559], [1.338, 3.079, 11.626], [0.718, 8.051, 10.822], [10.432, 10.447, 5.29], [4.257, 4.004, 6.203], [3.392, 7.862, 13.729], [6.986, 4.571, 12.446], [1.188, 9.585, 10.956], [8.477, 1.459, 12.069], [0.467, 5.274, 8.601], [3.383, 9.276, 13.008], [8.333, 6.754, 12.651], [1.965, 9.637, 12.371], [6.55, 6.152, 6.086], [5.56, 9.791, 23.898], [8.026, 8.372, 22.555], [3.01, 9.915, 24.011], [9.212, 0.79, 18.954], [4.222, 3.467, 19.598], [0.327, 1.265, 22.02], [10.094, 0.537, 17.107], [0.033, 9.943, 24.054], [9.862, 1.368, 23.701], [9.472, 6.971, 19.971], [0.312, 8.168, 21.96], [3.857, 0.072, 13.869], [9.629, 4.706, 23.568], [0.77, 6.752, 17.344], [9.14, 9.529, 15.98], [4.056, 6.166, 19.714], [5.448, 5.058, 21.919], [0.229, 4.836, 21.899], [3.122, 6.572, 23.939], [8.05, 4.52, 22.384], [7.99, 2.478, 18.825], [0.625, 3.031, 23.848], [8.495, 6.398, 24.029], [6.782, 9.976, 22.328], [9.486, 2.961, 20.203], [6.11, 1.009, 10.729], [9.251, 2.4, 17.185], [0.681, 8.158, 19.703], [5.59, 1.316, 22.092], [4.423, 8.418, 19.798], [4.265, 8.254, 23.45], [1.955, 3.027, 22.322], [8.028, 10.334, 14.387], [2.778, 8.282, 22.035], [1.666, 9.978, 22.405], [1.474, 6.309, 20.216], [4.317, 1.068, 23.702], [0.434, 1.46, 19.863], [1.172, 1.178, 18.045], [9.687, 8.047, 23.606], [0.435, 6.458, 23.91], [5.332, 8.363, 21.713], [2.855, 4.82, 22.094], [6.31, 1.439, 18.48], [5.842, 1.758, 24.71], [5.778, 4.989, 19.789], [4.286, 10.38, 19.991], [8.712, 2.978, 24.41], [6.991, 6.346, 22.512], [2.638, 4.7, 19.303], [8.101, 0.888, 22.98], [5.012, 2.426, 15.46], [4.384, 4.955, 23.604], [9.893, 4.962, 19.941], [9.486, 1.27, 15.081], [7.401, 9.726, 20.426], [6.67, 3.17, 20.307], [3.541, 3.032, 23.773], [1.107, 10.019, 20.394], [5.903, 5.383, 17.809], [9.668, 7.061, 14.986], [5.613, 6.784, 23.886], [2.795, 1.164, 22.181], [1.748, 6.482, 22.341], [6.024, 4.015, 14.475], [7.354, 3.664, 16.257], [6.073, 4.311, 24.39], [1.725, 3.048, 20.303], [5.142, 1.682, 19.979], [5.916, 8.282, 18.623], [7.768, 8.148, 19.326], [6.902, 2.825, 23.47], [2.584, 8.552, 18.633], [1.128, 5.02, 16.535], [3.72, 10.208, 16.665], [1.161, 9.236, 16.494], [3.461, 6.637, 14.962], [8.279, 4.625, 18.588], [8.023, 7.093, 14.312], [10.249, 4.124, 15.561], [0.606, 4.534, 18.47], [4.639, 5.417, 14.652], [7.457, 5.378, 17.068], [8.318, 6.999, 17.351], [8.912, 2.931, 15.484], [9.953, 7.939, 16.599], [5.232, 2.825, 12.87], [7.266, 5.745, 15.183], [6.217, 0.501, 13.704], [0.007, 0.169, 10.965], [6.701, 0.228, 16.105], [5.068, 1.145, 12.279], [5.054, 0.599, 15.538], [1.922, 5.793, 15.007], [7.143, 8.52, 14.585], [7.862, 2.989, 13.929], [9.767, 8.897, 18.41], [7.0, 6.559, 20.444]]}, "structure_after_r2SCAN": {"cell_angstrom": [10.5, 10.5, 30.0], "elements": "Si Si O O Si O Si O Si Si O O O O O O Si O O Si O O Si O O O O O Si O O O O Si O O Si Si O O Si O Si Si O O Si Si O O O O O O Si O O O O O O O Si O O Si O Si Si O O Si O O O O O O Hf O Hf O O O Hf O O O O O O O Hf O O Hf O O O Hf O Hf Hf Hf Hf O Hf O Hf Hf O Hf O O O O O Hf O O Hf Hf O O Hf Hf O O O O O O O O O Hf Hf O O O Hf O Hf Hf O Nb O O Ge O Ge O O O Ge O Ge Nb O O O O O Nb Nb O O O O O", "tags": "01010000111000011101111001001111111001100001110001010110001110011110111022211112211121111122122211112122122121122121211221212111121112221121111211111111111111111111111111", "positions_angstrom": [[4.026, 0.804, 6.259], [8.205, 3.084, 12.164], [7.85, 9.579, 5.413], [7.661, 6.202, 10.251], [6.425, 9.243, 6.171], [7.815, 1.216, 8.627], [9.622, 6.257, 6.088], [5.628, 2.714, 8.907], [4.822, 7.664, 11.082], [2.612, 2.506, 10.779], [1.205, 5.612, 11.737], [0.784, 2.546, 5.568], [5.471, 4.987, 5.62], [0.204, 5.222, 5.388], [9.85, 6.064, 7.707], [5.567, 7.723, 9.631], [6.869, 2.024, 9.683], [2.12, 9.873, 9.642], [6.724, 6.075, 7.68], [6.405, 6.36, 9.226], [10.376, 4.419, 9.83], [3.577, 3.722, 10.357], [0.37, 4.268, 11.374], [9.876, 7.841, 5.742], [8.093, 5.905, 5.579], [4.594, 9.135, 11.823], [2.8, 4.302, 5.508], [1.184, 4.244, 7.581], [7.203, 5.988, 11.81], [8.844, 9.512, 12.711], [1.617, 6.246, 9.178], [2.069, 1.971, 9.368], [3.735, 7.41, 16.372], [4.658, 3.972, 9.193], [5.45, 5.205, 9.8], [3.598, 0.368, 7.793], [8.024, 10.09, 8.537], [1.761, 6.736, 10.713], [5.792, 6.79, 12.052], [4.524, 2.376, 6.103], [1.084, 0.961, 5.872], [5.212, 10.276, 5.787], [9.383, 9.387, 5.983], [8.996, -0.044, 11.427], [9.575, 3.96, 12.243], [3.413, 1.352, 11.566], [1.238, 4.073, 5.969], [2.177, 0.593, 8.582], [4.113, 4.438, 7.76], [3.034, 4.241, 17.238], [6.049, 7.687, 5.772], [3.318, 7.08, 10.972], [2.629, 0.649, 5.391], [8.269, 9.737, 10.113], [2.979, 8.714, 17.011], [6.734, 9.429, 7.773], [9.28, 9.691, 7.588], [1.032, 0.646, 7.459], [7.626, 3.129, 10.57], [1.38, 3.034, 11.646], [0.778, 8.007, 10.852], [10.432, 10.447, 5.29], [4.257, 4.004, 6.203], [3.404, 7.756, 13.73], [7.038, 4.496, 12.49], [1.244, 9.54, 10.964], [8.541, 1.422, 11.977], [0.467, 5.274, 8.601], [3.429, 9.188, 13.034], [8.396, 6.656, 12.656], [2.035, 9.595, 12.375], [6.55, 6.152, 6.086], [5.903, 9.518, 23.885], [8.369, 8.099, 22.543], [3.354, 9.642, 23.999], [9.542, 0.522, 18.939], [4.544, 3.205, 19.561], [0.674, 1.004, 22.01], [10.346, 0.322, 17.074], [0.376, 9.669, 24.042], [10.205, 1.095, 23.689], [9.779, 6.698, 19.979], [0.653, 7.887, 21.949], [3.937, -0.041, 13.907], [9.972, 4.432, 23.556], [1.032, 6.482, 17.309], [9.384, 9.306, 15.99], [4.368, 5.891, 19.719], [5.79, 4.779, 21.912], [0.572, 4.57, 21.888], [3.465, 6.299, 23.926], [8.393, 4.247, 22.372], [8.31, 2.211, 18.863], [0.968, 2.758, 23.835], [8.838, 6.125, 24.016], [7.125, 9.703, 22.316], [9.826, 2.688, 20.204], [6.13, 0.942, 10.701], [9.481, 2.159, 17.17], [0.979, 7.885, 19.692], [5.933, 1.043, 22.08], [4.728, 8.144, 19.799], [4.608, 7.981, 23.437], [2.298, 2.754, 22.31], [8.14, 10.106, 14.462], [3.121, 8.008, 22.023], [2.01, 9.705, 22.392], [1.784, 6.038, 20.189], [4.66, 0.795, 23.69], [0.769, 1.183, 19.839], [1.45, 0.928, 17.996], [10.03, 7.774, 23.594], [0.778, 6.185, 23.898], [5.668, 8.092, 21.702], [3.198, 4.546, 22.082], [6.653, 1.139, 18.539], [6.186, 1.485, 24.697], [6.098, 4.719, 19.79], [4.608, 10.105, 20.001], [9.056, 2.705, 24.398], [7.334, 6.073, 22.499], [2.962, 4.436, 19.266], [8.444, 0.615, 22.968], [5.163, 2.271, 15.498], [4.728, 4.682, 23.591], [10.208, 4.697, 19.95], [9.619, 1.06, 15.041], [7.751, 9.445, 20.419], [6.983, 2.898, 20.34], [3.884, 2.759, 23.76], [1.428, 9.748, 20.381], [6.176, 5.143, 17.816], [9.867, 6.869, 14.952], [5.956, 6.511, 23.873], [3.138, 0.89, 22.168], [2.091, 6.209, 22.328], [6.194, 3.857, 14.517], [7.573, 3.432, 16.272], [6.416, 4.038, 24.377], [2.054, 2.778, 20.28], [5.449, 1.417, 19.986], [6.217, 8.021, 18.627], [8.077, 7.872, 19.307], [7.245, 2.552, 23.458], [2.872, 8.291, 18.617], [1.385, 4.74, 16.527], [3.948, 10.0, 16.682], [1.434, 8.968, 16.464], [3.64, 6.481, 14.905], [8.548, 4.365, 18.618], [8.197, 6.879, 14.35], [10.442, 3.909, 15.565], [0.894, 4.27, 18.45], [4.84, 5.3, 14.57], [7.733, 5.133, 17.085], [8.611, 6.733, 17.347], [9.095, 2.724, 15.464], [10.243, 7.706, 16.571], [5.402, 2.655, 12.914], [7.47, 5.527, 15.219], [6.322, 0.293, 13.718], [0.05, 0.102, 10.988], [6.873, 0.096, 16.117], [5.153, 1.005, 12.292], [5.217, 0.447, 15.53], [2.141, 5.572, 15.005], [7.316, 8.294, 14.693], [8.008, 2.87, 13.914], [10.064, 8.613, 18.399], [7.317, 6.288, 20.437]]}, "run_times": ["melt and quench of 2 cells with the learned potential PET-MAD, 64 runs (170 atoms): 2,487 to 5,472 s each on 4 vCPUs (AMD EPYC, Intel Xeon).", "r²SCAN relaxation, 128 runs (170 atoms): 121 to 1,749 s each on 16 vCPUs (AMD EPYC, Intel Xeon).", "HSE06 single point, 4 runs (170 atoms): 461 to 986 s each on 16 vCPUs (AMD EPYC, Intel Xeon)."]}